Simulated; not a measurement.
{"formula": "C40H24F4N2O8Ru2", "space_group": "P-1", "property": "plasma frequency and Fermi velocity", "method": {"name": "r²SCAN+rVV10", "program": "The DFT code and BoltzTraP2 26.3.1", "known_error": "In our tests on 28 metals, its plasma frequencies missed the measured ones by 13% in the median and were mostly too high, most of all in the magnets Fe and FeSn, at 1.7 and 2.6 times the measured."}, "notes": ["BoltzTraP2 interpolated the bands from 926 irreducible k-points. The sums over the Fermi surface are at 300 K, without spin–orbit coupling. The plasma frequency is Drude's, unscreened. All electrons are taken to have one mean free path λ, which isn't calculated. Correlations that make electrons heavier are left out.", "These are the figures of the magnetic order that is given, and can change much with that order.", "The remaining notes are on the crystal's structure and ground state.", "Without a U, r²SCAN+rVV10 can turn an insulating salt or complex with moments into a metal.", "r²SCAN+rVV10 can give a metal moments that are too large, or that the real one lacks, and can choose the wrong order."], "caution": "Some of these results are doubtful; see the notes after them.", "structure": {"cell": {"a": 9.792, "b": 10.878, "c": 11.201, "alpha": 66.09, "beta": 66.02, "gamma": 65.06}, "sites": [["N", "2i", 0.1503, 0.4681, 0.0149], ["H", "2i", 0.0134, 0.8497, 0.1312], ["H", "2i", 0.1032, 0.4509, 0.5723], ["H", "2i", 0.1468, 0.9167, 0.8153], ["H", "2i", 0.1374, 0.4818, 0.2468], ["H", "2i", 0.253, 0.0704, 0.6677], ["H", "2i", 0.2632, 0.2247, 0.4299], ["H", "2i", 0.2726, 0.1516, 0.1397], ["H", "2i", 0.295, 0.7458, 0.6155], ["H", "2i", 0.3649, 0.3812, 0.6046], ["H", "2i", 0.3024, 0.906, 0.3781], ["H", "2i", 0.3853, 0.3831, 0.8151], ["H", "2i", 0.4327, 0.9218, 0.0827], ["Ru", "2i", 0.3882, 0.482, 0.0097], ["C", "2i", -0.0203, 0.0428, 0.1653], ["C", "2i", 0.0159, 0.5087, 0.1111], ["C", "2i", 0.0233, 0.512, 0.2335], ["C", "2i", 0.0564, 0.1228, 0.1682], ["C", "2i", 0.1108, 0.451, 0.6662], ["C", "2i", 0.0689, 0.9158, 0.1341], ["C", "2i", 0.1358, 0.4567, 0.9049], ["C", "2i", 0.2596, 0.4119, 0.6841], ["C", "2i", 0.2182, 0.0841, 0.1378], ["C", "2i", 0.2324, 0.8723, 0.1043], ["C", "2i", 0.2717, 0.4133, 0.8009], ["C", "2i", 0.306, 0.9571, 0.1058], ["C", "2i", 0.3513, 0.1104, 0.6043], ["C", "2i", 0.3278, 0.7378, 0.0693], ["C", "2i", 0.3572, 0.1966, 0.4727], ["C", "2i", 0.3926, 0.7875, 0.5531], ["C", "2i", 0.3961, 0.8757, 0.4219], ["C", "2i", 0.4754, 0.075, 0.6539], ["C", "2i", 0.4848, 0.2483, 0.3934], ["C", "2i", 0.4893, 0.3399, 0.2531], ["O", "2i", 0.2578, 0.6652, 0.065], ["O", "2i", 0.3809, 0.3604, 0.2058], ["O", "2i", 0.3998, 0.6061, 0.8134], ["O", "2i", 0.476, 0.7009, 0.0452], ["F", "2i", 0.0315, 0.7567, 0.7968], ["F", "2i", 0.4702, -0.0112, 0.7811]], "relaxed_in": "r²SCAN+rVV10", "starting_structure": "a measured one from the Crystallography Open Database"}, "values": {"plasma_frequency_eV": 0.4, "rms_fermi_velocity_1e5_m_per_s": 0.75, "resistivity_times_mean_free_path_1e-16_ohm_m2": 403, "lowest_plasma_frequency_eV": 0.02, "highest_plasma_frequency_eV": 0.7, "resistivity_times_mean_free_path_along_best_axis_1e-16_ohm_m2": 139, "resistivity_times_mean_free_path_along_worst_axis_1e-16_ohm_m2": null, "spin_polarisation_of_current_percent": -100}, "ground_state": {"method": "r²SCAN+rVV10", "program": "dft", "energy_above_hull_meV_per_atom": 269, "magnetic_order": "ferromagnetic", "kind_of_order_is_decided_in_this_method": false}, "notes_on_the_results": {"notes": ["The plasma frequency is 0.70 eV along a, 0.03 at 5° from [1−1−1] and 0.02 at 6° from [01−1], with a root mean square of 0.40.", "The resistivity times λ is 139 × 10⁻¹⁶ Ω m² along a, 6300 at 20° from [1−1−1] and 11000 at 18° from the normal to the ab plane, with a harmonic mean of 403. A product of over 999 isn't given as a value, since it is only rough, and the k-mesh's noise can make it far too low.", "The mean plasma frequency is 0.00 eV for the majority spin and 0.40 eV for the minority spin, which add in squares. In these sums the two spins have 0.00 and 0.13 states per eV and atom. With one relaxation time, the current's spin polarisation is 100%, in favour of the minority spin.", "A plasma frequency under 0.2 eV may be mostly the k-mesh's noise.", "The remaining notes are on the crystal's structure and ground state.", "The crystal's relaxation moved far from the starting structure.", "Its volume ends 5% smaller than in the measured structure from which it began. The calculation leaves out thermal and zero-point expansion.", "The magnetic order is undecided, since the lowest states are too close to rank with confidence.", "The ground state's Fermi level lies less than 0.1 eV above a gap of about 0.6 eV, with 1 electron between them for every 80 atoms, and about 1.0 eV below a gap of about 0.4 eV, with 4 holes between them for every 80 atoms.", "The ground state leaves out spin–orbit coupling, which is strong on Ru, and can change or remove the moments, and with them the order and any gap."]}, "run_times": {"this_property": ["r²SCAN+rVV10 single point with band energies, 8 runs (80 atoms, 144 k-points, spin-polarised): from 3.0 min (bands at 46 k-points) to 8.6 min (bands at 320 k-points) on 16 vCPUs (AMD EPYC), summing to 53 min.", "BoltzTraP2, band interpolation and Boltzmann transport, 4 runs (80 atoms, 3 bands): from 2 s (46 irreducible k-points) to 4 s (926 irreducible k-points) on 4 vCPUs (AMD EPYC), summing to 10 s.", "Together these used 14 vCPU-hours."]}}